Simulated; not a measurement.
{"formula": "NiPt3O8", "space_group": "R-3m", "property": "spin–orbit splittings at the band edges", "method": {"name": "r²SCAN with spin–orbit coupling", "program": "dft", "known_error": "In our tests on 11 semiconductors with no atom heavier than tellurium, r²SCAN's split-off energies were typically 5% under the measured ones (in Carrier and Wei, arXiv:cond-mat/0403409), while its gaps are usually too narrow, and its spin splittings have had only one test against measurement (Sakano et al., arXiv:1205.3005)."}, "notes": ["The bands, and so the gap, were made self-consistent with spin–orbit coupling, with no atom moved.", "The crystal has an inversion, which with time reversal keeps every level twofold, so no band's spins are split.", "Coordinates of k are in the reciprocal axes of the conventional cell."], "caution": "The crystal's structure or ground state is in some doubt; see the notes after the results.", "structure": {"cell": {"a": 6.069, "c": 12.783}, "sites": [["Ni", "3a", 0, 0, 0], ["Pt", "9e", 0.5, 0, 0], ["O", "6c", 0, 0, 0.2568], ["O", "18h", 0.1748, 0.8252, 0.5941]], "relaxed_in": "r²SCAN+rVV10", "starting_structure": "a calculated one from the Alexandria database"}, "values": {"r²SCAN_gap_without_the_coupling_eV": 0.84, "r²SCAN_gap_with_the_coupling_eV": 0.81, "valence_top_at": "zone-boundary point k = (0, 0.5, 1)", "conduction_bottom_at": "zone-boundary point k = (0, 0.5, 1)", "valence_spin_splitting_meV": 0, "valence_spin_splitting_coefficient_α_eV_Å": 0, "conduction_spin_splitting_meV": 0, "conduction_spin_splitting_coefficient_α_eV_Å": 0}, "ground_state": {"method": "r²SCAN+rVV10", "program": "dft", "energy_above_hull_meV_per_atom": 84, "magnetic_order": "none"}, "notes_on_the_results": {"notes": ["Without the coupling, neither edge is a threefold level that lies clear of the other bands, so no split-off energy is given.", "The remaining notes are on the crystal's structure and ground state.", "In our tests on compounds of Rh, Ir, Pd, Pt or Au with oxygen or a halogen, so narrow a gap in r²SCAN+rVV10 was typically 45 to 65% narrower than HSE06's, which may itself be too wide."]}, "run_times": {"this_property": ["r²SCAN single point, 2 runs (12 atoms): 6 s (4×4×4 k-mesh) and 11 s (7×7×7 k-mesh) on 4 vCPUs (AMD EPYC).", "r²SCAN single point with band energies, 2 runs (12 atoms, 175 k-points): 12 s (bands at 13 k-points) and 17 s (bands at 118 k-points) on 4 vCPUs (AMD EPYC).", "r²SCAN+SOC single point with band energies (12 atoms, 5×5×5 k-mesh, with a search for the band edges over many further k-points): 9 s on 16 vCPUs (AMD EPYC).", "Together these used 5.5 vCPU-minutes."]}}